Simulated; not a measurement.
{"formula": "Ba4Ga4SnSe12", "space_group": "P-42_1c", "property": "relaxed structure and ground state", "method": {"name": "vdW-DF2", "program": "VASP 6.6.1", "in_general": "The crystal is relaxed with density functional theory in VASP, a plane-wave PAW code, using vdW-DF2, a nonlocal van der Waals functional, with spin. DFT starts from a learned potential's guess (PET-MAD or PET-OMat) where that lies near the starting structure, and from the starting structure too where the guess goes far. A few collinear magnetic orders are tried wherever a moment survives, and the relaxation keeps the starting symmetry unless such an order lowers it. All this is at 0 K, for perfectly ordered crystals, without zero-point energy, spin–orbit coupling or a Hubbard U. VASP gives the energies, forces and stresses, and our own optimiser moves the atoms and the cell, with the stress corrected for the finite cutoff."}, "values": {"volume_Å3_per_atom": 32.38, "density_g_per_cm3": 4.63, "formation_energy_eV_per_atom": -1.215, "band_gap_eV": 0.9, "least_direct_gap_eV": 0.9, "magnetic_order": "none"}, "structure": {"cell": {"a": 14.238, "c": 6.709}, "sites": [["Ba", "8e", 0.0208, 0.3072, 0.4557], ["Ga", "8e", 0.1422, 0.7561, 0.9531], ["Sn", "2a", 0, 0, 0], ["Se", "8e", 0.0141, 0.641, 0.9573], ["Se", "8e", 0.0933, 0.8945, 0.7424], ["Se", "8e", 0.1931, 0.7933, 0.3029]], "relaxed_in": "vdW-DF2", "starting_structure": "a measured one from the Crystallography Open Database", "before_relaxation": {"space_group": "P-42_1c", "cell": {"a": 13.607, "c": 6.509}, "sites": [["Ba", "8e", 0.0213, 0.3015, 0.4539], ["Ga", "8e", 0.1412, 0.7594, 0.9468], ["Sn", "2a", 0, 0, 0], ["Se", "8e", 0.0125, 0.6402, 0.9571], ["Se", "8e", 0.0877, 0.899, 0.7508], ["Se", "8e", 0.1962, 0.793, 0.2931]]}}, "measured": ["Measured at 153 K: a = 13.607 Å and c = 6.509 Å (Yin et al., Dalton Transactions, 2014; COD 7033349). The relaxed volume is 12.8% larger. In the measured cell, the relaxed fractional coordinates put every atom within 0.12 Å of its measured place. One Sn atom's 4 nearest Se in the measured crystal lie at a mean of 2.44 Å, and in the relaxed one the same atoms lie at a mean of 2.65 Å. Either the calculation or the measurement may be at fault, since published coordinates are often much less sure than the cell."], "notes_on_the_results": {"notes": ["Relaxed Ba₄Ga₄SnSe₁₂: space group P-42_1c, 42 atoms in the primitive cell, 32.38 Å³ per atom, 4.63 g/cm³", "Neighbours: Ba has 8 Se at 3.41 to 3.82 Å [1 more Se at 4.43 Å]. Ga has 4 Se at 2.45 to 2.54 Å [GaSe₄ tetrahedron, angles 102 to 116°]. Sn has 4 Se at 2.65 Å [SnSe₄ tetrahedron, angles 98 to 115°]. Se1 has 1 Ga at 2.45 Å and 4 Ba at 3.41 to 3.48 Å. Se2 has 1 Ga at 2.52 Å, 1 Sn at 2.65 Å (Ga–Se–Sn 102°) and 2 Ba at 3.53 and 3.82 Å. Se3 has 2 Ga at 2.51 and 2.54 Å (107° apart) and 2 Ba at 3.50 and 3.52 Å.", "Formation energy: −1.215 eV per atom, from bcc Ba (space group Im-3m), α-Ga (space group Cmce), grey Sn (space group Fd-3m) and trigonal Se (space group P3_121).", "Magnetism: no moments survive from a start with parallel spins.", "Band gap (vdW-DF2): 0.90 eV, direct, at Γ."]}, "run_times": {"this_calculation": ["The learned potential PET-MAD, first guess at the structure, which DFT may not use (42 atoms): 18 s on 4 vCPUs (AMD EPYC).", "VASP, vdW-DF2 single point, 2 runs (42 atoms): 6.8 min (4 k-points, spin-polarised, light settings) and 7.5 min (24 k-points) on 32 vCPUs.", "The learned potential PET-OMat, finite-difference Hessian to precondition DFT's relaxation (42 atoms): 9 s on 4 vCPUs (Intel Xeon).", "VASP, vdW-DF2 relaxation (42 atoms, 8 k-points, 5 steps): 27 min on 32 vCPUs (AMD EPYC).", "VASP, vdW-DF2 single point with band energies (42 atoms, 24 k-points, bands at 30 k-points): 33 min on 32 vCPUs (AMD EPYC).", "Together these used 40 vCPU-hours."]}}